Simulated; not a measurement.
{"formula": "La2MgCrO6", "space_group": "P-1", "property": "relaxed structure and formation energy", "method": {"name": "r²SCAN+U (U = 1 eV on Cr)", "program": "dft", "known_error": "On oxides and halides with a U in our tests, it missed measured formation enthalpies by 0.03 eV per atom and volumes by 1% on average. Its competing phases and elements may have used any of our builds. Put on one zero, their energies agreed within 0.13 meV per atom in nine of ten, but about one magnetic run in fifty ended in another state."}, "notes": ["A learned potential took the relaxation's first steps, and DFT finished it. No distortion of lower symmetry was looked for, except any that an order of spins or orbitals brings, so the crystal may be unstable against one.", "The hull is built from a list of measured and predicted phases of these elements, in the same method. Most of those were relaxed by a learned potential and then loosely by DFT, which in a few left the potential's cell as it was.", "The energies of the metals with a U, and of O₂, F₂ and Cl₂, each have a shift that is fitted to measured formation enthalpies.", "A label such as O1 counts that element's sites, in the structure's order.", "The formation energy is relative to double hcp La, hcp Mg, Cr's fitted energy and O₂'s fitted energy.", "Its gap is called direct or indirect in the zone of the magnetic cell, which is twice as large as the crystal's primitive cell and folds its bands.", "r²SCAN+U can choose the wrong magnetic order, or give one to a crystal that really has none.", "With a U, an order of the d orbitals can distort a crystal far more than it really does."], "caution": "Some of these results are doubtful; see the notes after them.", "structure": {"cell": {"a": 5.44, "b": 5.469, "c": 5.502, "alpha": 60.39, "beta": 60.67, "gamma": 89.81}, "sites": [["La", "2i", 0.2437, 0.743, 0.5056], ["Mg", "1a", 0, 0, 0], ["Cr", "1e", 0.5, 0.5, 0], ["O", "2i", 0.2147, 0.2995, 0.0047], ["O", "2i", 0.2215, 0.2982, 0.4896], ["O", "2i", 0.334, 0.8133, 0.9313]], "relaxed_in": "r²SCAN+U (U = 1 eV on Cr)", "before_relaxation": {"source": "a calculated one from the Materials Project", "space_group": "R-3", "cell": {"a": 5.524, "c": 13.286}, "sites": [["La", "6c", 0, 0, 0.25], ["Mg", "3a", 0, 0, 0], ["Cr", "3b", 0, 0, 0.5], ["O", "18f", 0.0117, 0.4439, 0.248]]}}, "values": {"formation_energy_eV_per_atom": -3.22, "energy_above_hull_meV_per_atom": 0, "band_gap_eV": 0.83, "gap_is_direct": true, "least_direct_gap_eV": 0.83, "density_g_per_cm3": 6.35, "volume_Å3_per_atom": 11.77, "magnetic_order": "antiferromagnetic", "kind_of_order_is_decided_in_this_method": true, "net_moment_μB_per_formula_unit": 0.0, "dimensions_of_bonding": 3, "is_polar": false, "nearest_neighbours_Å": {"Cr–O": 1.89, "Mg–O": 2.03, "La–O": 2.41}, "neighbours": {"La": "11 O at 2.41 to 3.03 Å [1 more O at 3.15 Å]", "Mg": "6 O (2 at 2.03, 2 at 2.04 and 2 at 2.05 Å) [MgO₆ octahedron]", "Cr": "6 O (4 at 1.89 and 2 at 1.96 Å) [CrO₆ octahedron]", "O1": "1 Cr at 1.89 Å, 1 Mg at 2.03 Å and 4 La (2 at 2.52 to 2.54 and 2 at 3.00 to 3.03 Å)", "O2": "1 Cr at 1.96 Å, 1 Mg at 2.04 Å and 4 La (2 at 2.48 to 2.53 and 2 at 2.93 to 3.00 Å)", "O3": "1 Cr at 1.89 Å, 1 Mg at 2.05 Å and 3 La (1 at 2.41, 1 at 2.77 and 1 at 2.81 Å)"}, "shortest_distances_of_other_pairs_Å": {"La–Mg": 3.35, "La–Cr": 3.35, "La–La": 3.8, "Mg–Cr": 3.85}, "lowest_mixture_of_other_formulas": [{"formula": "La4MgCr3O12", "space_group": "P-1", "share_of_atoms": 0.5, "formation_energy_eV_per_atom": -3.207, "structure_is_from": "the Materials Project"}, {"formula": "La2CrO6", "space_group": "C2/c", "share_of_atoms": 0.225, "formation_energy_eV_per_atom": -3.02, "structure_is_from": "the Materials Project"}, {"formula": "MgO", "space_group": "Fm-3m", "share_of_atoms": 0.15, "formation_energy_eV_per_atom": -3.047, "structure_is_from": "the Materials Project"}, {"formula": "La2O3", "space_group": "P-3m1", "share_of_atoms": 0.125, "formation_energy_eV_per_atom": -3.771, "structure_is_from": "the Materials Project"}], "energy_above_that_mixture_meV_per_atom": -8}, "notes_on_the_results": {"notes": ["The crystal's relaxation began in space group R-3 with 10 atoms in the primitive cell, and didn't keep that symmetry.", "Through its 11 O, La shares faces with 4 La, 3 Mg and 3 Cr, edges with 2 La, 1 Mg and 1 Cr, and corners with 10 La. Through its 6 O, Mg shares faces with 6 La, edges with 2 La, and corners with 6 Cr. Through its 6 O, Cr shares faces with 6 La, edges with 2 La, and corners with 6 Mg.", "Another structure of this formula, one from our own calculations in space group P2_1/c, lies 2 meV per atom below the crystal, which counts as a tie, and has nearly the same volume.", "Occupations of the d shells' natural orbitals, out of 1 for each spin, with U = 1 eV on Cr: Cr, majority 0.98 × 2, 0.43, 0.36, 0.31 and minority 0.34, 0.32, 0.20, 0.15 × 2.", "The electrons with a U may settle in several states, and this is the lowest that a search found in this cell. The orbitals with a U have less symmetry than the starting structure, and the atoms were free to follow.", "In our tests on oxides of tetravalent or pentavalent Cr, so narrow a gap in r²SCAN with a U was typically a quarter of HSE06's. So it may be several times too narrow, though the only one that we could set against measurement was too wide."]}, "run_times": {"relaxation_and_ground_state": ["r²SCAN+U single point (10 atoms, 80 k-points, spin-polarised): 21 s on 4 vCPUs (Intel Xeon Platinum 8488C).", "r²SCAN+U search for the lowest filling of the orbitals, 2 runs (10 atoms, 3×3×3 k-mesh, spin-polarised, light settings): 62 to 70 s each on 4 vCPUs (AMD EPYC).", "r²SCAN+U search for the lowest filling of the orbitals (20 atoms, 12 k-points, spin-polarised, light settings): 9 s on 16 vCPUs (AMD EPYC).", "r²SCAN+U single point, 8 runs (spin-polarised): from 8 s to 92 s (both of those: 10 atoms, 80 k-points) on 4 vCPUs, summing to 6.5 min.", "r²SCAN+U single point, 3 runs (spin-polarised): from 8 s (20 atoms, 24 k-points, light settings) to 14 s (10 atoms, 100 k-points) on 16 vCPUs, summing to 31 s.", "r²SCAN+U relaxation, 2 runs (10 atoms, spin-polarised): 67 s (162 k-points, 11 steps) and 3.2 min (210 k-points, 6 steps) on 4 vCPUs.", "r²SCAN+U relaxation, 2 runs (10 atoms, 210 k-points, spin-polarised): 7 s (8 steps) and 8 s (12 steps) on one H100 GPU.", "r²SCAN+U relaxation, 2 runs (10 atoms, spin-polarised, 2 steps): 39 s (392 k-points) and 49 s (7×7×7 k-mesh) on 16 vCPUs (Intel Xeon).", "r²SCAN+U single point (10 atoms, 210 k-points, light settings): 19 s on 4 vCPUs (AMD EPYC).", "r²SCAN+U single point, 14 runs (spin-polarised, light settings): from 12 s (10 atoms, 192 k-points) to 20 s (20 atoms, 96 k-points) on 16 vCPUs (AMD EPYC), summing to 3.6 min.", "r²SCAN+U single point with band energies (20 atoms, 196 k-points, bands at 274 k-points, spin-polarised): 5 s on one H100 GPU.", "r²SCAN+U single point with band energies (20 atoms, 196 k-points, bands at 31 k-points, spin-polarised): 80 s on 16 vCPUs (Intel Xeon).", "Together these used 2.8 vCPU-hours and 20 s of an H100."]}}